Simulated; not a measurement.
{"formula": "Rb2TiPoSe2", "space_group": "C2/m", "property": "relaxed structure and formation energy", "method": {"name": "r²SCAN+rVV10", "program": "our DFT code", "known_error": "On compounds with a large volume per atom in our tests, it missed measured formation enthalpies by 0.06 eV per atom and volumes by 1.7% on average."}, "notes": ["The values with spin–orbit coupling rest on a further run, with no atom moved. All the others leave it out. In our tests on six compounds, our DFT code and VASP differed by 0.01 eV per atom on average in the coupling's effect on the formation energy.", "The hull is built from a list of measured and predicted phases of these elements, in the same method. Most of those were relaxed by a learned potential and then loosely by DFT, which in a few left the potential's cell as it was.", "In our tests the cohesive energies of 22 transition metals missed by 0.4 eV per atom on average, and a compound carries its elements' errors in proportion.", "Without spin–orbit coupling, which lowers free atoms of Tl, Pb, Bi and Po, the cohesive energy is too high.", "The density takes Po's mass number as 209.", "A label such as Rb1 counts that element's sites, in the structure's order.", "Nearly all the compounds of Po from which the hull is built are copies of like elements' compounds, so a missing competing phase is likelier than usual.", "Polonium has no stable isotope, so this crystal is radioactive.", "Its two gaps alone don't show whether spin–orbit coupling has inverted the bands.", "Without spin–orbit coupling, the gap in r²SCAN+rVV10 of a compound of Pb, Bi or Po can be far wider than the real one, as it is in PbTe and Bi₂Te₃.", "With spin–orbit coupling a gap in r²SCAN+rVV10 is usually too narrow, unless the bands are inverted, so it needn't be nearer the real one than the gap without."], "values": {"formation_energy_eV_per_atom": -1.245, "energy_above_hull_meV_per_atom": 21, "cohesive_energy_eV_per_atom": 3.65, "band_gap_eV": 0.86, "gap_is_direct": false, "least_direct_gap_eV": 0.9, "density_g_per_cm3": 4.36, "volume_Å3_per_atom": 37.15, "magnetic_order": "none", "formation_energy_with_spin_orbit_eV_per_atom": -1.22, "band_gap_with_spin_orbit_eV": 0.61, "least_direct_gap_with_spin_orbit_eV": 0.65, "dimensions_of_bonding": 3, "is_polar": false, "nearest_neighbours_Å": {"Ti–Se": 2.33, "Ti–Po": 2.64, "Rb–Se": 3.36}, "neighbours": {"Rb1": "4 Se (1 at 3.36, 1 at 3.55 and 2 at 3.72 Å) and 3 Po at 3.70 Å [RbSe₄, with angles of 59, 90, 99 and 150°]", "Rb2": "5 Se (1 at 3.48, 2 at 3.73 and 2 at 3.89 Å) and 2 Po at 3.72 and 3.81 Å [2 more Se at 4.55 Å]", "Ti": "3 Se (1 at 2.33 and 2 at 2.46 Å), 1 Po at 2.64 Å and 1 Ti at 3.26 Å [TiSe₃, with angles of 97 and 112°]", "Po": "1 Ti at 2.64 Å", "Se1": "2 Ti at 2.46 Å (83° apart) and 4 Rb (2 at 3.72 and 2 at 3.89 Å)", "Se2": "1 Ti at 2.33 Å and 5 Rb at 3.36 to 3.73 Å [SeTiRb₅ octahedron, uneven bonds, angles 79 to 101°]"}, "lowest_mixture_of_other_formulas": [{"formula": "RbPo", "space_group": "Pbam", "share_of_atoms": 0.333, "formation_energy_eV_per_atom": -0.9, "structure_is_by_analogy": true}, {"formula": "RbTi6Se8", "space_group": "P-3", "share_of_atoms": 0.278, "formation_energy_eV_per_atom": -1.424, "structure_is_from": "the Materials Project"}, {"formula": "Rb2TiSe3", "space_group": "C2/c", "share_of_atoms": 0.222, "formation_energy_eV_per_atom": -1.464, "structure_is_from": "Alexandria"}, {"formula": "Rb4TiSe4", "space_group": "P2_1/c", "share_of_atoms": 0.167, "formation_energy_eV_per_atom": -1.473, "structure_is_by_analogy": true}], "energy_above_that_mixture_meV_per_atom": 21}, "structure": {"cell": {"a": 14.235, "b": 7.315, "c": 10.369, "beta": 124.34}, "sites": [["Rb", "4i", 0.0751, 0, 0.3589], ["Rb", "4i", 0.2869, 0, 0.1553], ["Ti", "4i", 0.3837, 0, 0.8244], ["Po", "4i", 0.3891, 0, 0.5743], ["Se", "4g", 0, 0.2487, 0], ["Se", "4i", 0.2006, 0, 0.7677]], "relaxed_in": "r²SCAN+rVV10", "before_relaxation": {"source": "a guess, made by putting other elements into another crystal's structure, with its cell estimated from like compounds, by learned potentials and a fit to DFT's volumes", "space_group": "P-1", "cell": {"a": 7.378, "b": 7.977, "c": 9.274, "alpha": 74.08, "beta": 69.21, "gamma": 65.66}, "sites": [["Rb", "2i", 0.0807, 0.2069, 0.1424], ["Rb", "2i", 0.3149, 0.5654, 0.3391], ["Ti", "2i", 0.3739, 0.0575, 0.6758], ["Po", "2i", 0.3843, 0.7994, 0.9243], ["Se", "2i", 0.1796, 0.3614, 0.7303], ["Se", "2i", 0.2737, 0.9694, 0.489]]}}, "notes_on_the_results": {"notes": ["DFT reaches this structure both by itself and after a learned potential has taken the relaxation's first steps. No distortion of lower symmetry was looked for, except any that an order of spins or orbitals brings, so the crystal may be unstable against one.", "The crystal's relaxation began in space group P-1 with 12 atoms in the primitive cell, and ended within 0.03 Å of the higher symmetry of space group C2/m.", "Through its 3 Se, Ti shares an edge with 1 Ti. That count leaves out Rb and Po.", "The formation energy is relative to bcc Rb, ω-Ti (lower in r²SCAN+rVV10 than its usual form), simple cubic Po and trigonal Se.", "Another structure of this formula, one built by analogy with a form of Rb₂TiTeSe₂, in space group P-1, lies 1 meV per atom above the crystal, which counts as a tie, and has nearly the same volume.", "No moments survive from a start with parallel spins.", "The band gap is indirect, from the zone-boundary point k = (1, 0, 0) to Γ. The least direct gap lies at the zone-boundary point k = (1, 0, 0). Here k is in the reciprocal axes of the conventional cell."]}, "run_times": {"relaxation_and_ground_state": ["The learned potential PET-MAD, first guess at the structure, which DFT may not use (12 atoms): 12 s on 4 vCPUs (AMD EPYC).", "Our DFT code, r²SCAN+rVV10 single point, 5 runs (12 atoms): from 27 s (96 k-points) to 57 s (3×3×3 k-mesh, spin-polarised) on 16 vCPUs (Intel Xeon), summing to 3.5 min.", "Our DFT code, r²SCAN+rVV10 single point (12 atoms, 36 k-points): 89 s on 4 vCPUs (Intel Xeon).", "Our DFT code, r²SCAN+rVV10 relaxation, 6 runs (12 atoms): from 46 s (48 k-points, 2 steps) to 11 min (48 k-points, 31 steps) on 16 vCPUs (Intel Xeon), summing to 24 min.", "Our DFT code, r²SCAN+rVV10 single point with band energies, 3 runs (12 atoms, 60 k-points): from 31 s (bands at 30 k-points) to 60 s (bands at 179 k-points) on 16 vCPUs (Intel Xeon), summing to 2.2 min.", "Our DFT code, r²SCAN+rVV10+SOC single point with band energies, 2 runs (12 atoms, 36 k-points): 2.5 min (bands at 13 k-points) and 35 min (with a search for the band edges over many further k-points) on 16 vCPUs (Intel Xeon).", "Together these used 18 vCPU-hours."]}}